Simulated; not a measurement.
{"formula": "YBi(PO4)2", "space_group": "I-4m2", "property": "point defect", "of": {"defect": "Sn on Bi's site"}, "method": {"name": "HSE06 supercell at one k-point, with the atoms held where r²SCAN left them after a search in PBEsol, and corrected for its size", "program": "VASP 6.6.1, with our DFT code for the band gap and the permittivities, and pydefect 0.10.1 for the correction"}, "notes": ["Charges from +1 to −1 were calculated, in a supercell of 72 atoms whose images lie 9.9 Å apart. There, at one mean-value k-point, away from Γ, VASP relaxed nine defect structures with PBEsol, and then, with r²SCAN, the best at each charge that the defect held. A relaxation stops, often at its first step in the second functional, once it is predicted to gain under 4 meV more in the first or 8 meV in the second, and that gain is counted. One that runs out of steps may have up to 50 meV left. The size correction (after Kumagai and Oba) uses a static permittivity of 13.4 to 16.6 by axis.", "Only the nearest neighbours are listed, so longer bonds may be left out.", "In such a compound of Bi, HSE06's gap may be too wide as well as too narrow, and the levels' depths err with it.", "The remaining notes are on the crystal's structure and ground state.", "With spin–orbit coupling a gap in r²SCAN is usually too narrow, so it needn't be nearer the real one than the gap without."], "values": {"host_band_gap_eV": 6.24, "stable_charges": [1, -1], "further_charges_may_be_stable": true, "transition_levels": [{"charges": "+1/-1", "above_valence_band_eV": 2.65, "below_conduction_band_eV": 3.59}]}, "structure": {"cell": {"a": 7.015, "c": 6.11}, "sites": [["Y", "2a", 0, 0, 0], ["Bi", "2c", 0, 0.5, 0.25], ["P", "2b", 0, 0, 0.5], ["P", "2d", 0, 0.5, 0.75], ["O", "8i", 0.1696, 0, 0.6606], ["O", "8i", 0.3247, 0, 0.0966]], "relaxed_in": "r²SCAN", "starting_structure": "a calculated one, made by putting other elements into a structure from the Materials Project or the Crystallography Open Database and relaxing it with the learned potential PET-OMat"}, "ground_state": {"method": "r²SCAN", "program": "our DFT code", "energy_above_hull_meV_per_atom": 22, "magnetic_order": "none"}, "notes_on_the_results": {"notes": ["VASP then ran HSE06 on three of the defect's structures and on the perfect cell, with the atoms held. Those are the states that were stable in r²SCAN or might become so, and the hybrid hasn't tested any other charge. The valence-band top is the perfect cell's highest level, moved by r²SCAN's step from its k-point to the true top, and the gap of 6.2 eV is HSE06's by our DFT code. These values leave out spin–orbit coupling, which narrows the ground state's gap by 1.26 eV.", "As the Fermi level rises through the gap, the defect's charge goes from +1 to −1. (+1/−1) lies 2.65 eV above the valence-band top and 3.59 eV below the conduction-band bottom. It takes more than one electron at once, but there the charge 0 lies 0.07 eV higher, so near that a negative U isn't shown.", "Counting from the valence-band top, the study from r²SCAN's energies, in the same gap, has (+1/−1) at 2.75 eV.", "At a charge of −1, it has 8 O at 2.44 to 2.54 Å, where Bi had 8 O at 2.38 to 2.45 Å. At a charge of +1, it has 8 O at 2.22 to 2.27 Å, where Bi had 8 O at 2.38 to 2.45 Å.", "The remaining notes are on the crystal's structure and ground state.", "Without spin–orbit coupling, a wide gap in r²SCAN of an oxide of Bi is typically within about 10% of the measured edge of absorption."], "on_the_method": {"known_error": "Twenty donors' levels were 0.13 eV from measured ones on average, but the eight deeper than 0.1 eV were 0.3 off and the worst 1.2."}}, "run_times": {"this_property": ["Our DFT code, r²SCAN single point (12 atoms, 4×4×4 k-mesh): 8 s on 4 vCPUs (AMD EPYC).", "Our DFT code, HSE06 single point with band energies (12 atoms, 32 k-points, bands at 2 k-points): 12 s on 16 vCPUs (AMD EPYC).", "Our DFT code, r²SCAN single point with band energies (12 atoms, 5×5×5 k-mesh, bands at 4 k-points): 9 s on 4 vCPUs (Intel Xeon).", "Our DFT code, r²SCAN DFPT Γ-point phonons, permittivity and Born charges with their ground state (12 atoms, 4×4×4 k-mesh, further k-points of its own for the field's response): 21 s on 16 vCPUs (AMD EPYC).", "pydefect, finite-size charge corrections, 10 runs: 2 s each on 4 vCPUs (AMD EPYC), summing to 20 s.", "Its runs, timed or not, include those on the perfect crystal, and the semilocal search for the defect's structures."]}}